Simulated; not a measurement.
{"formula": "Cu2HfSe3", "space_group": "C2/m", "property": "point defect", "of": {"defect": "Se vacancy", "site": ["Se", "4i", 0.4161, 0, 0.6451]}, "method": {"name": "r²SCAN supercell at one k-point, searched from several starting structures in PBEsol, corrected for its size, and set against HSE06's band edges", "program": "VASP 6.6.1, with our DFT code for the band edges and the permittivity, and pydefect 0.10.1 for the correction", "known_error": "Seven anion vacancies' levels were 0.6 eV from measured ones on average; formation energies were 0.5 eV off for Schottky and Frenkel pairs, nearly all in halides, and a like calculation of neutral oxygen vacancies was 0.8 eV off."}, "notes": ["The remaining notes are on the crystal's structure and ground state.", "r²SCAN puts Cu's and Ag's filled d levels too high, so such a compound's gap is typically 0.6 to 1.1 eV too narrow, and can close."], "caution": "Some of these results are doubtful; see the notes after them.", "values": {"host_band_gap_eV": 1.27, "stable_charges": [2, 0], "transition_levels": [{"charges": "+2/0", "above_valence_band_eV": 0.52, "below_conduction_band_eV": 0.76}], "formation_energy_with_fermi_level_at_valence_band_top_eV": {"+2": 1.55, "+1": 2.5, "0": 2.58, "-1": 4.15}, "formation_energy_with_fermi_level_in_mid_gap_eV": 2.58, "growth_for_these_energies": {"favours_the_defect": "most", "chemical_potentials_from_elements_at_0_K_eV": {"Se": -0.48}, "in_equilibrium_with": ["elemental Cu", "solid HfSe₂ from the Materials Project"]}, "opposite_growth": {"chemical_potentials_from_elements_at_0_K_eV": {"Se": -0.47}, "in_equilibrium_with": ["solid Cu₃Se₂ from the Materials Project", "solid HfSe₂ from the Materials Project"], "adds_to_formation_energy_eV": 0.01}, "capture_of_a_carrier": {"charge_before": 1, "captures": "hole", "zero_phonon_line_eV": 0.95, "relaxation_energy_eV": 0.4, "mean_phonon_energy_meV": 15, "huang_rhys_factor": 26.0, "classical_barrier_to_nonradiative_capture_eV": 0.2, "emission_peak_if_radiative_eV": 0.56, "emission_width_at_300_K_eV": 0.34}}, "structure": {"cell": {"a": 19.151, "b": 3.855, "c": 6.842, "beta": 96.83}, "sites": [["Cu", "4i", 0.045, 0, 0.1596], ["Cu", "4i", 0.2906, 0, 0.5587], ["Hf", "4i", 0.3524, 0, 0.9525], ["Se", "4i", 0.0848, 0, 0.8328], ["Se", "4i", 0.2459, 0, 0.2153], ["Se", "4i", 0.4161, 0, 0.6451]], "relaxed_in": "r²SCAN", "starting_structure": "a calculated one, made by putting other elements into a structure from the Materials Project or the Crystallography Open Database and relaxing it with the learned potential PET-OMat"}, "ground_state": {"method": "r²SCAN", "program": "our DFT code", "energy_above_hull_meV_per_atom": 0, "magnetic_order": "none"}, "notes_on_the_results": {"notes": ["Charges from +2 to −2 were calculated, in a supercell of 48 atoms whose images lie 10.3 Å apart. There, at one mean-value k-point, away from Γ, VASP relaxed 15 defect structures with PBEsol, and then, with r²SCAN, the best at each charge that the defect held. A relaxation stops, often at its first step in the second functional, once it is predicted to gain under 4 meV more in the first or 8 meV in the second, and that gain is counted. One that runs out of steps may have up to 50 meV left. The size correction (after Kumagai and Oba) uses a static permittivity of 10 to 22 by axis. Of three sites it is on the one that is lowest at a charge of +2, by 0.67 and 0.89 eV in PBEsol. Its other charges were started only there, and on another site its levels may differ.", "Aligned by the mean electrostatic potential, HSE06's valence-band top lies 0.42 eV below r²SCAN's, and its conduction-band bottom 0.10 eV above r²SCAN's, whose gap is 0.75 eV with the supercell's settings. These values leave out spin–orbit coupling, which narrows the ground state's gap by 0.04 eV. Unless it is said below, a deep level stays put while those edges move, so its depth changes by that edge's shift.", "The level (+2/0) takes more than one electron at once (negative U), and there the charge +1 lies 0.44 eV higher. No negative state was found to be stable in the gap (though the crossing (0/−1) lies only 0.30 eV inside the conduction band).", "At a charge of +2, its 3 nearest Cu (at first 2.41 Å away) move about 0.45 Å outwards, and its nearest Hf (at first 2.55 Å away) moves about 0.5 Å outwards. At a charge of 0, one Cu atom nearby moves 2.3 Å, into the empty site, and then has 2 Cu at 2.41 Å and 1 Hf at 2.70 Å.", "At a charge of +1 the defect can capture a hole from the valence-band top, which frees 0.95 eV. The atoms then move, by 4.5 amu^½ Å in mass-weighted distance, and give 0.40 eV to phonons, so the emission peaks at 0.56 eV. Of that relaxation, 0.10 eV is the correction for the cell's size, mostly for the ions' polarisation beyond it. The motion and its forces are only those within the cell. By the forces that set off that motion, the phonons' mean energy is 15 meV, and so the Huang–Rhys factor is 26. That makes the band 0.18 eV wide at half its height in the cold, and 0.34 eV at 300 K. The two states' parabolas cross 0.20 eV up, which is the classical barrier to capture without light. Any error in HSE06's gap passes into these energies. This capture is at the level (+2/+1), 0.95 eV above the valence-band top and 0.32 eV below the conduction-band bottom. That isn't among the levels above, since the state at a charge of +1 misses being stable by 0.44 eV where it comes nearest. In that state, with one unpaired electron and 56% of the atoms' spin on one Hf, its 3 nearest Cu (at first 2.41 Å away) move by 0.2 to 0.5 Å outwards, and its nearest Hf (at first 2.55 Å away) moves about 0.25 Å outwards. Stiff modes rule the phonons' mean energy, so the Huang–Rhys factor is a lower bound. In our tests in GaN, this method's emission peaks were 0.15 to 0.9 eV too low.", "With the Fermi level at the valence-band top, the formation energy is 6.33 eV at a charge of −2. By these runs that charge is never stable, and in a larger cell the defect may not keep it.", "At a charge of 0 it has in effect become Cu on Se's site beside a vacancy of Cu. No barrier to that change was calculated, so a plain vacancy may persist, with other levels. Only the nearest neighbours are listed, so longer bonds may be left out."]}, "run_times": {"this_property": ["Our DFT code, r²SCAN single point (12 atoms, 36 k-points): 31 s on 4 vCPUs (Intel Xeon).", "Our DFT code, HSE06 single point with band energies (12 atoms, 64 k-points, bands at 3 k-points): 5.1 min on 16 vCPUs (Intel Xeon).", "Our DFT code, r²SCAN single point with band energies (12 atoms, 100 k-points, bands at 4 k-points): 23 s on 4 vCPUs (Intel Xeon).", "Our DFT code, r²SCAN DFPT Γ-point phonons, permittivity and Born charges with their ground state (12 atoms, 135 k-points, 600-point k-mesh for the density and further k-points of its own for the field's response): 11 min on 16 vCPUs (Intel Xeon).", "pydefect, finite-size charge corrections, 19 runs: 2 to 3 s each on 4 vCPUs (AMD EPYC), summing to 50 s.", "Its runs, timed or not, include those on the perfect crystal, and any on an element, but not those behind its hull of competing phases."]}}